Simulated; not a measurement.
{"formula": "AcNpPO2", "space_group": "Cmcm", "property": "Mössbauer parameters", "of": {"nucleus": "237Np"}, "method": {"name": "r²SCAN", "program": "dft", "known_error": "In our tests its isomer shifts missed 6 measured ones by 6 mm/s on average, of a range of 92."}, "notes": ["The parameters are for atoms at rest. They are calculated with harder PAW data than usual. Velocities are for the γ ray of 59.54 keV. The coupling is eQVzz, for the ground level's tabulated quadrupole moment Q of +3886 mb (Stone, IAEA, INDC(NDS)-0833, 2021).", "The isomer shift is against NpAl₂, from the density at the nucleus by a straight line that is fitted to the measured shifts of 6 sites. So few sites, of which only one is in a metal, make the known error itself unsure. The one of Np(VI) was missed by 16 mm/s when it was left out of the fit. We haven't compared this nucleus's calculated couplings with measured ones.", "Spin–orbit coupling is left out, which can move the gradients at and beside Np. In our tests it moved some heavy elements' by next to nothing, and Bi's in Bi₂Se₃ by over half.", "The gradients are those of the magnetic state, whose order, uneven filling of the orbitals or slight distortion can give a site a gradient or an asymmetry that the structure's symmetry forbids.", "The remaining notes are on the crystal's structure and ground state.", "A partly filled 5f shell has several states in r²SCAN, and a calculation can end in one that is up to 0.1 eV per atom above the lowest, with another gap and another ranking of the magnetic orders.", "The ground state's moments on neptunium are the spins alone, without the orbital moments that spin–orbit coupling brings. The real moments on neptunium, and their order, may be quite different, or they may vanish.", "DFT can miss strong correlation in the 5f bands of neptunium, so the real states at the Fermi level may be quite different.", "Without a U, r²SCAN can turn an insulating oxide or halide with moments into a metal.", "r²SCAN can give a metal moments that are too large, or that the real one lacks, and can choose the wrong order."], "caution": "The crystal's structure or ground state is in some doubt; see the notes after the results.", "structure": {"cell": {"a": 4.073, "b": 12.299, "c": 7.717}, "sites": [["Ac", "4c", 0, 0.2692, 0.25], ["Np", "4a", 0, 0, 0], ["P", "4c", 0, 0.5382, 0.25], ["O", "8f", 0, 0.1657, 0.5563]], "relaxed_in": "r²SCAN", "starting_structure": "a calculated one from the Alexandria database"}, "values": {"sites": {"Np": {"isomer_shift_mm_per_s": -12, "quadrupole_coupling_mm_per_s": null}}}, "ground_state": {"method": "r²SCAN", "program": "dft", "energy_above_hull_meV_per_atom": 6, "magnetic_order": "ferromagnetic", "kind_of_order_is_decided_in_this_method": false}, "notes_on_the_results": {"notes": ["At Np the calculation gives a quadrupole coupling eQVzz of −72.11 mm/s, from Vzz = −36.9 towards a neighbouring O and η = 0.02, with Vzz in 10²¹ V/m².", "No quadrupole coupling is given as a value, since the f shell may be partly filled, and this calculation can't be relied on for which of its orbitals are filled.", "No hyperfine field is given, since at Np it usually comes mostly from the 5f electrons' orbital moment, which needs spin–orbit coupling.", "The remaining notes are on the crystal's structure and ground state.", "The magnetic order is undecided, since the lowest states are too close to rank with confidence."]}, "run_times": {"this_property": ["r²SCAN single point with electric field gradients (10 atoms, 576 k-points, spin-polarised, 800 eV cutoff): 2.5 min on 16 vCPUs (Intel Xeon)."]}}